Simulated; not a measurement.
{"film": "amorphous Ga₂O₃", "defect": "an oxygen vacancy", "method": "Plane-wave PAW DFT in VASP 6.6.1, with the potentials In_d, Ga_d_GW, Zn, O and H, at 450 eV, in a periodic amorphous cell of about 72 metal atoms, made self-consistent at the one k-point (¼, ¼, ¼). Each run begins with a rough one in PBEsol, which in a charged cell gives a BRMIX warning, as it starts from neutral atoms. Every run is a single point at a structure that r²SCAN relaxed in our DFT code, in a cell that a learned potential had quenched. A defect's structure is a minimum from a search about one site. It needn't be the lowest there, nor its charge the stable one. The cell has one defect for about 100 O, and a uniform background cancels any charge. Its O are matched to the perfect film's by the least movement, which also names any vacant site, and a distance from the defect is from the nearest of that site and its H. The O K edge is the absorption of X-rays by one O's 1s electron, in the dipole approximation, as the mean of three polarisations. The cell is made self-consistent, without spin, with a whole 1s electron or half of one taken from that O and from the cell, in the meta-GGA r²SCAN or LAK. With that density held, the empty levels are found at four special k-points. A line's energy is its level, plus the cost in total energy of the whole hole in the same functional, plus one constant for each method, which puts crystalline ZnO's highest peak at 537.6 eV, the median of seven published spectra, which span 1.1 eV. Lines are Gaussians, 1 eV wide at half height, and there are no vibrations or excitations of a second electron. Everything is for 528 to 548 eV. The edge is where the cross-section first reaches 0.25 Mb, the mean energy is weighted by it, and a peak is a maximum that stands out by 3% of the highest. An initial-state shift is the depth of r²SCAN's 1s level with no hole, less the mean in the perfect cell. For that, the levels of the half of the atoms that lie furthest from the defect are aligned with the perfect cell's. The O is the hydroxyl's, or at a vacancy the one within 4 Å whose level the vacancy changes most, up or down. It's compared with the O at the same site of the perfect film. A film's spectrum would be the mean over all its O. In, Ga and Zn count as bonded to O within 2.65, 2.35 and 2.5 Å, and to H within 2.45, 2.2 and 2.25, and H to O within 1.3.", "film's_making": "The film is modelled by 8 cubic, periodic and stoichiometric cells of 180 atoms, with no surface and no hydrogen of their own. A learned potential cooled each from a melt, at 10 K/ps from 1,900 to 700 K, at no pressure. r²SCAN relaxed the cells to zero pressure, though a cube keeps a shear stress of about 1 GPa, and aged them: it put a vacancy (neutral, and +2) or a proton at each O, or a hydride beside each metal atom, relaxed, undid that and relaxed again, and kept any form that was over 0.04 eV lower with no O–O or metal–metal bond. A wider search can still find lower ones. A sputtered or ALD film isn't made so, and its structure may differ.", "known_errors": "At three sites in r²SCAN with a whole hole, a 3×3×3 mesh in place of the four k-points changed the cross-section by 1% on average, and moved the edge and peaks by at most 0.1 eV, though a faint peak can come or go. No larger cell was tried, and no second code has repeated a spectrum.", "lab_check": "Six measured peaks of crystalline β-Ga₂O₃, In₂O₃ and Mg(OH)₂ were compared with our nearest ones. On the scale that we had fixed beforehand, from the highest peaks of ZnO and MgO, r²SCAN's with a whole hole were 1.0 eV off on average, or 30% of the peaks' spacing, which misses our bar of 15%. That matched different peaks of MgO, so after seeing the spectra we set the scale here on ZnO alone. On it the miss is 0.5 eV (15%) with a whole hole in either functional, which is no fresh test. Half a hole does as well on the oxides, but gives no separate first peak in the hydroxide. The heights weren't checked, and we found no measured spectrum of a film like these or of a defect.", "series": "O K edges: oxygen vacancies in amorphous Ga₂O₃", "cell": {"name": "cell 3, site 148", "atoms_with_no_defect": "Ga72 O108", "side_Å": 12.74, "film's_density_g/cm³": 5.26}, "charge": "0", "metals_about_the_vacant_site_in_the_perfect_film": "Ga3", "atoms_within_4_Å_of_the_defect_or_described_below,_by_their_numbers_in_this_cell,_xyz_in_Å": "the vacant site: 0.00 0.00 0.00; Ga 33: -0.84 0.96 -0.75; Ga 4: 0.75 -1.05 -1.06; Ga 45: -0.16 0.44 2.18; O 82: 0.98 1.80 1.58; O 114: -1.76 -0.55 2.04; O 125: 1.14 -0.91 2.39; O 142: -1.89 -1.90 -0.96; O 133: 2.58 -0.52 -1.13; O 148: -2.24 1.69 0.57; O 124: 0.81 -0.33 -2.81; O 94: -2.03 0.63 -2.21; O 77: 0.62 -2.89 -0.93; O 95: -0.67 2.85 -1.14; O 172: 1.96 2.26 -1.27; Ga 56: -2.58 -1.80 0.82; Ga 70: 2.73 2.14 0.41; Ga 43: 2.32 0.90 -2.56; Ga 13: -2.62 -1.10 -2.42; O 139: -1.53 -3.35 1.08; O 72: 3.66 0.60 1.17; Ga 10: 2.86 -0.22 2.71; Ga 25: 3.86 -0.95 0.05", "O": "atom 94", "is": "the most changed O within 4 Å", "neighbours_(and_how_many_O_each_metal_has)": "Ga at 1.84 Å (4 O), Ga at 1.90 Å (5 O), Ga at 1.91 Å (3 O)", "from_the_defect_Å": 3.06, "in_the_perfect_film": "Ga at 1.85 Å (4 O), Ga at 1.85 Å (4 O), Ga at 1.93 Å (5 O)", "moved_from_there_Å": 0.04, "initial-state_shift_in_r²SCAN_eV": 0.09, "of_which_the_change_from_the_perfect_film_eV": -0.27, "absorption_in_the_perfect_film": {"cross-section_in_Mb_at_every_0.5_eV_from_528_eV": {"r²SCAN, whole hole": "0.00 0.00 0.00 0.00 0.00 0.00 0.00 0.00 0.01 0.04 0.13 0.36 0.73 1.15 1.30 1.03 0.82 0.84 0.92 0.97 0.90 0.95 1.00 0.89 0.79 0.68 0.54 0.45 0.43 0.42 0.46 0.48 0.46 0.39 0.34 0.31 0.28 0.27 0.27 0.28 0.26", "r²SCAN, half a hole": "0.00 0.00 0.00 0.00 0.00 0.00 0.00 0.00 0.02 0.06 0.14 0.27 0.47 0.81 1.04 0.95 0.88 0.90 0.99 1.03 1.03 1.14 1.16 1.14 1.17 1.02 0.76 0.63 0.58 0.61 0.68 0.67 0.58 0.50 0.43 0.38 0.35 0.35 0.35 0.32 0.29", "LAK, whole hole": "0.00 0.00 0.00 0.00 0.00 0.00 0.00 0.00 0.01 0.04 0.14 0.38 0.74 1.13 1.26 1.02 0.82 0.84 0.92 0.95 0.84 0.88 0.95 0.87 0.76 0.64 0.50 0.43 0.41 0.41 0.44 0.47 0.45 0.39 0.33 0.31 0.29 0.27 0.27 0.27 0.26"}, "peaks_in_eV_(and_Mb)": {"r²SCAN, whole hole": "534.9 (1.31), 537.4 (0.97), 538.9 (1.01), 543.4 (0.48)", "r²SCAN, half a hole": "535.0 (1.04), 538.7 (1.17), 539.9 (1.17), 543.2 (0.69)", "LAK, whole hole": "534.9 (1.27), 537.3 (0.96), 539.0 (0.95), 543.6 (0.47)"}, "edge_eV": {"r²SCAN, whole hole": 533.3, "r²SCAN, half a hole": 533.44, "LAK, whole hole": 533.27}, "mean_energy_eV": {"r²SCAN, whole hole": 538.98, "r²SCAN, half a hole": 539.57, "LAK, whole hole": 538.95}}, "absorption_with_the_defect": {"cross-section_in_Mb_at_every_0.5_eV_from_528_eV": {"r²SCAN, whole hole": "0.00 0.00 0.00 0.00 0.00 0.00 0.00 0.01 0.04 0.15 0.34 0.54 0.78 0.93 0.92 0.84 0.81 0.82 0.83 0.83 0.92 0.99 0.99 0.96 0.86 0.71 0.59 0.50 0.44 0.45 0.48 0.49 0.46 0.40 0.34 0.30 0.29 0.31 0.32 0.30 0.28", "r²SCAN, half a hole": "0.00 0.00 0.00 0.00 0.00 0.00 0.01 0.03 0.09 0.19 0.29 0.44 0.63 0.77 0.79 0.79 0.80 0.86 0.85 0.86 0.99 1.09 1.20 1.24 1.12 0.97 0.81 0.67 0.63 0.68 0.70 0.65 0.58 0.50 0.42 0.38 0.39 0.40 0.38 0.35 0.32", "LAK, whole hole": "0.00 0.00 0.00 0.00 0.00 0.00 0.00 0.01 0.05 0.16 0.35 0.54 0.76 0.91 0.91 0.84 0.82 0.81 0.80 0.79 0.88 0.96 0.96 0.91 0.79 0.65 0.56 0.48 0.44 0.44 0.46 0.48 0.46 0.39 0.34 0.30 0.29 0.31 0.32 0.30 0.27"}, "peaks_in_eV_(and_Mb)": {"r²SCAN, whole hole": "534.7 (0.94), 538.6 (1.00), 543.4 (0.49), 546.9 (0.32)", "r²SCAN, half a hole": "539.4 (1.24), 542.9 (0.70)", "LAK, whole hole": "534.7 (0.92), 538.7 (0.97), 543.6 (0.48), 546.9 (0.32)"}, "edge_eV": {"r²SCAN, whole hole": 532.78, "r²SCAN, half a hole": 532.82, "LAK, whole hole": 532.74}, "mean_energy_eV": {"r²SCAN, whole hole": 539.08, "r²SCAN, half a hole": 539.58, "LAK, whole hole": 539.05}}, "change_from_the_perfect_film_eV": {"edge": {"r²SCAN, whole hole": -0.52, "r²SCAN, half a hole": -0.62, "LAK, whole hole": -0.53}, "mean energy": {"r²SCAN, whole hole": 0.1, "r²SCAN, half a hole": 0.0, "LAK, whole hole": 0.1}}, "run_times": ["r²SCAN ground state, with core levels and field gradients, in VASP, 2 runs (179 to 180 atoms): 347 to 475 s each on 16 vCPUs (AMD EPYC, Intel Xeon).", "r²SCAN single point with a core hole, and its absorption at that density, in VASP, 2 runs (179 to 180 atoms): 1,687 to 1,784 s each on 16 vCPUs (Intel Xeon).", "r²SCAN single point with half a core hole, and its absorption at that density, in VASP, 2 runs (179 to 180 atoms): 1,789 to 2,562 s each on 16 vCPUs (AMD EPYC, Intel Xeon).", "LAK single point with a core hole, and its absorption at that density, in VASP, 2 runs (179 to 180 atoms): 1,480 to 1,982 s each on 16 vCPUs (AMD EPYC).", "LAK ground state, with core levels and field gradients, in VASP, 2 runs (179 to 180 atoms): 823 to 863 s each on 16 vCPUs (Intel Xeon)."]}